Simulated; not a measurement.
{"formula": "MnPaBr6", "space_group": "R-3", "property": "band gap", "method": {"name": "HSE06, without phonons or spin–orbit coupling", "program": "dft", "known_error": "We have no test on such magnets, and in our tests on four magnetic dioxides of actinides HSE06 missed the measured gap by 0.3 eV on average."}, "notes": ["Excitations within a partly filled d shell can absorb light far below this gap.", "Spin–orbit coupling, which is left out, splits a partly filled f shell, and may change this gap markedly.", "Coordinates of k are in the reciprocal axes of the conventional cell.", "The remaining notes are on the crystal's structure and ground state.", "Few compounds of Pa have been made, so a missing competing phase is likelier than usual.", "A partly filled 5f shell has several states in r²SCAN, and a calculation can end in one that is up to 0.1 eV per atom above the lowest, with another gap and another ranking of the magnetic orders.", "r²SCAN puts the filled 5f levels of protactinium too high and the empty ones too low, so the real gap may be much wider than r²SCAN's, as it was by 1.5 to 2 eV in our tests of three dioxides.", "r²SCAN+U+rVV10 can choose the wrong magnetic order, or give one to a crystal that really has none."], "caution": "The crystal's structure or ground state is in some doubt; see the notes after the results.", "structure": {"cell": {"a": 6.743, "c": 18.872}, "sites": [["Mn", "3a", 0, 0, 0], ["Pa", "3b", 0, 0, 0.5], ["Br", "18f", 0.0082, 0.3358, 0.7477]], "relaxed_in": "r²SCAN+U+rVV10 (U = 1.7 eV on Mn)", "starting_structure": "a calculated one from the Alexandria database"}, "values": {"band_gap_eV": 3.16, "gap_type": "direct", "valence_top_at": "zone-boundary point k = (0, 0, 1.5)", "conduction_bottom_at": "zone-boundary point k = (0, 0, 1.5)", "least_direct_gap_eV": 3.16, "band_gap_with_spin_orbit_eV": null, "sizes_of_the_largest_moments_within_atomic_spheres_μB": {"Mn": 4.56, "Pa": 0.99}}, "ground_state": {"method": "r²SCAN+U+rVV10", "program": "dft", "energy_above_hull_meV_per_atom": 36, "band_gap_eV": 1.1, "band_gap_with_spin_orbit_eV": 0.95, "magnetic_order": "ferromagnetic"}, "notes_on_the_results": {"notes": ["Both edges belong to the majority spin.", "The valence bands are as high at Γ, to within 0.01 eV.", "HSE06 with spin–orbit coupling isn't set up here for magnets. The change that the coupling makes in r²SCAN+U+rVV10 would leave a gap of 3.01 eV, but what it does to this partly filled shell there needn't hold in HSE06.", "The remaining notes are on the crystal's structure and ground state.", "The ground state's moments on protactinium are the spins alone, without the orbital moments that spin–orbit coupling brings. The real moments on protactinium, and their order, may be quite different, or they may vanish."]}, "run_times": {"this_property": ["HSE06 single point with band energies, 2 runs (8 atoms, 3×3×3 k-mesh, bands at 3 k-points, spin-polarised): 2.2 to 2.5 min each on 16 vCPUs (Intel Xeon).", "PBEsol+U single point, 2 runs (8 atoms, 16 k-points, spin-polarised): 8 to 34 s each on 4 vCPUs (Intel Xeon).", "PBEsol+U search for the lowest filling of the orbitals (8 atoms, 16 k-points, spin-polarised, light settings): 43 s on 4 vCPUs (Intel Xeon).", "Together these used 81 vCPU-minutes."]}}